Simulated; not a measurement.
{"stack_from_the_bottom_up": "Au(111) | Mo(110)", "subject": "The electrical resistance and the adhesion of a clean, sharp join of two conductors, as at the floor of a via in a chip's wiring.", "series": ["Sharp joins with Au(111) (what changes is the other conductor, and with it the match of the lattices)", "Sharp joins with Mo(110) (what changes is the other conductor, and with it the match of the lattices)"], "method": {"structure": "Plane-wave PAW r²SCAN in our DFT code, at 0 K, with a smooth cutoff centred on 450 eV and no spin–orbit coupling. The slab has 145 atoms and 104 Å², with vacuum beyond it and a dipole correction. Its crystals share one plane lattice, at which each bulk was relaxed along the normal. Each lead's outer planes keep that bulk's spacing, and the upper ones move as one block. The rest was relaxed with 8 k-points in the plane and 0.2 eV of Gaussian smearing, without spin.", "search": "The learned potentials PET-MAD-XS and PET-MAD proposed forms, in 360 relaxations and short anneals. Those varied each crystal's translation and twin, and the number of each lead's atoms at its face (by whole formula units), which come from or go to its bulk. 2 of 2 independent searches ended within 0.01 J/m² of PET-MAD's lowest. r²SCAN relaxed 6 forms, and the lowest that kept both leads' crystals whole is given. The faces, their terminations and orientation, and the repeat were chosen, and not searched. The interfaces were kept sharp, so mixing and reaction weren't tried.", "resistance": "Landauer transmission at zero bias between two semi-infinite perfect crystals, from plane-wave PAW DFT in our DFT code, in r²SCAN, PBEsol, LAK (the meta-GGA of Lebeda, Aschebrock and Kümmel) and PBEsol+SOC (with spin–orbit coupling), all on one structure. The junction's potential comes from a slab of 276 atoms, with about 15 Å or more of each crystal, k-points that span 38 Å or more, a Gaussian smearing of 0.1 eV and no search for lower electronic states. Each crystal's potential comes from a bulk run of its own. The plane waves fade out smoothly around 450 eV in r²SCAN, 330 eV in PBEsol, 570 eV in LAK and 330 eV in PBEsol+SOC. The conductance per area, G, is averaged over the electrons' energies at 300 K, with the atoms at rest, and is summed over 50 inequivalent k-points in r²SCAN, on a fixed mesh of 12×8. With G₁ and G₂ the perfect crystals' ballistic conductances, the specific resistance is 1/G − (1/G₁ + 1/G₂)/2, a formula that takes the arriving electrons' directions to be randomised. 1 fΩ m² is 10⁻¹⁵ Ω m².", "adhesion": "The work of adhesion parts two materials. A bare lead is left with a perfect, pure face, for which any atoms come from or go to its bulk. Each half keeps the stack's plane lattice, and was shaken and relaxed by r²SCAN, with no search for reconstructions. The energies are single points with 18 k-points and 0.15 eV of smearing, extrapolated to none, each with a search for lower electronic states, which tries other magnetic orders in r²SCAN only. PBEsol and RPBE use r²SCAN's structures, scaled evenly to their own mean volume of the two leads."}, "checks_and_errors": {"resistance": "This method missed its lab check. On sharp joins of 27 pairs of elemental metals, the main method differed from the resistances measured in cold, mostly sputtered multilayers by a factor of 1.8 on average, with 16 too high, and several off by over threefold. A magnet counted by a quarter of the sum of its two spins' resistances. Without the 4 pairs that mix most in those samples the mean factor was 1.6. Where two pairs' measurements differ by over 75%, it ordered them rightly 83% of the time. Through a layer of h-BN it was many orders of magnitude under the one measurement, whose transferred sheet may not have been in clean contact. We found no usable measurement for a conducting liner, a residue or a compound's join. As a second code, SIESTA with TBtrans repeated 88 of our smaller junctions in PBEsol, on the same structures and by the same formula. Of those, 53 had a liner or residue, and 81 were drawn at random. It gave no result on 2 more. It hadn't finished 2 more. Our DFT code's whole resistance differed from SIESTA's by a median 1.9%, and by at most 17%.", "adhesion": "Works of adhesion missed our lab check, on 12 similar pairs, nearly all with Cu. Clean cells at 0 K differed from the measurements, most of which were made hot, by 99% of their size on average (10 too high).", "our_tests_of_these_stacks": "In 12 stacks, longer leads with refined k-points moved the resistance by under 4%, but by 9% through graphene. In eight, denser k-points moved the work by under 1%. Relaxing 4 Å more of each lead moved the work by up to 3%, and the resistance by up to 4% in six joins and by 5, 9 and 21% through three crystalline films. In 12 joins drawn at random, a search of twice the effort from another seed found a form over 0.01 J/m² lower once, by 0.02 J/m². Another orientation can change both values far more.", "limits": "A real join is often rough, mixed or contaminated. A small repeat has no widely spaced misfit dislocations, and fixes the crystals' orientation and strain."}, "layers_in_r²SCAN": {"lower Au": {"crystal": "fcc", "surface_cells": 14, "principal_strains_in_the_plane_percent": [1.0, 0.0], "strain_along_the_normal_percent": -0.8}, "upper Mo": {"crystal": "bcc", "surface_cells": 15, "principal_strains_in_the_plane_percent": [0.0, -1.0], "strain_along_the_normal_percent": 0.5, "least_angle_between_its_closest_rows_and_those_of_the_crystal_below_deg": 0}, "atoms_added_to_the_lower_and_the_upper_lead's_perfect_face": [0, 0]}, "resistance": {"by_method": {"r²SCAN": {"specific_resistance_fOhm_m2": 1.87, "conductance_per_fOhm_m2": 0.3458, "perfect_crystal's_ballistic_conductance_per_fOhm_m2": {"lower Au": 0.849, "upper Mo": 1.16}, "percent_of_channels_reflected": {"lower Au": 59.3, "upper Mo": 70.2}, "percent_that_must_reflect_for_want_of_a_channel_at_the_same_wavevector_of_this_cell": {"lower Au": 4.0, "upper Mo": 30.0}, "change_in_the_resistance_on_every_other_k_point_percent": -2.4}, "PBEsol": {"specific_resistance_fOhm_m2": 1.81, "conductance_per_fOhm_m2": 0.3556, "perfect_crystal's_ballistic_conductance_per_fOhm_m2": {"lower Au": 0.845, "upper Mo": 1.21}, "percent_of_channels_reflected": {"lower Au": 57.9, "upper Mo": 70.6}, "percent_that_must_reflect_for_want_of_a_channel_at_the_same_wavevector_of_this_cell": {"lower Au": 3.0, "upper Mo": 32.0}, "change_in_the_resistance_on_every_other_k_point_percent": -0.5}, "LAK": {"specific_resistance_fOhm_m2": 1.95, "conductance_per_fOhm_m2": 0.3348, "perfect_crystal's_ballistic_conductance_per_fOhm_m2": {"lower Au": 0.854, "upper Mo": 1.11}, "percent_of_channels_reflected": {"lower Au": 60.8, "upper Mo": 69.8}, "percent_that_must_reflect_for_want_of_a_channel_at_the_same_wavevector_of_this_cell": {"lower Au": 6.0, "upper Mo": 28.0}, "change_in_the_resistance_on_every_other_k_point_percent": -2.5}, "PBEsol+SOC": {"specific_resistance_fOhm_m2": 1.79, "conductance_per_fOhm_m2": 0.3566, "perfect_crystal's_ballistic_conductance_per_fOhm_m2": {"lower Au": 0.846, "upper Mo": 1.19}, "percent_of_channels_reflected": {"lower Au": 57.8, "upper Mo": 70.0}, "percent_that_must_reflect_for_want_of_a_channel_at_the_same_wavevector_of_this_cell": {"lower Au": 3.0, "upper Mo": 31.0}, "change_in_the_resistance_on_every_other_k_point_percent": -1.2}}, "range_across_methods_as_percent_of_their_mean": 8.5, "what_it_adds_to_a_via_of_10_by_10_nm_in_r²SCAN_ohm": 18.7, "specific_resistance_if_the_join_scattered_every_electron_at_random_from_r²SCAN's_leads_fOhm_m2": 1.02}, "adhesion": {"lower Au | upper Mo": {"work_of_adhesion_J_m2": {"r²SCAN": 3.14, "PBEsol": 3.44, "RPBE": 2.46}, "work_functions_of_the_parted_faces_in_r²SCAN_eV": {"lower half": 5.19, "upper half": 4.57}}}, "other_low_forms": [{"r²SCAN_energy_over_the_given_form_J_m2": 0.019, "r²SCAN_specific_resistance_fOhm_m2": 1.99}], "with_copper_for_comparison": {"Au(111) | Cu(111)": {"specific_resistance_fOhm_m2": {"r²SCAN": 0.266, "PBEsol": 0.259, "LAK": 0.279, "PBEsol+SOC": 0.262}, "work_of_adhesion_J_m2": {"r²SCAN": 2.23, "PBEsol": 2.4, "RPBE": 1.48}}, "Cu(111) | Mo(110)": {"specific_resistance_fOhm_m2": {"r²SCAN": 1.46, "PBEsol": 1.39, "LAK": 1.53}, "work_of_adhesion_J_m2": {"r²SCAN": 3.58, "PBEsol": 3.82, "RPBE": 2.85}}}, "bonds_and_charges_in_r²SCAN": {"lower Au | upper Mo": {"spacing_of_the_two_first_layers_A": 2.36, "their_ranges_of_heights_A": [0.17, 0.05], "pairs_of_the_two_materials": {"Au-Mo": {"shortest_A": 2.78, "within_3.37_A": {"per_nm2": 41.3, "mean_A": 2.92}}}, "atoms_at_the_interface": {"lower Au": {"Au": {"atoms": 14, "mean_bader_charge_e": -0.27}}, "upper Mo": {"Mo": {"atoms": 15, "mean_bader_charge_e": 0.24}}}}, "the leads' deeper relaxed planes": {"lower Au": {"Au": {"atoms": 28, "mean_bader_charge_e": -0.01}}, "upper Mo": {"Mo": {"atoms": 30, "mean_bader_charge_e": 0.02}}}, "net_bader_charge_e_per_nm2": {"lower Au": -4.0, "upper Mo": 4.0}}, "structure": {"about": "The relaxed slab. Its first 28 atoms and its next 30 are perfect crystal, which the lower and the upper lead continue.", "cell_A": [[7.7171, 0.0, 0.0], [0.0, 13.5042, 0.0], [0.0, 0.0, 34.0]], "atoms_A": [["Au", 5.553, 6.405, 8.862], ["Au", 6.105, 9.299, 8.862], ["Au", 6.656, 12.193, 8.862], ["Au", 7.207, 1.582, 8.862], ["Au", 0.041, 4.476, 8.862], ["Au", 0.592, 7.37, 8.862], ["Au", 1.144, 10.264, 8.862], ["Au", 1.695, 13.157, 8.862], ["Au", 2.246, 2.547, 8.862], ["Au", 2.797, 5.441, 8.862], ["Au", 3.348, 8.335, 8.862], ["Au", 3.9, 11.228, 8.862], ["Au", 4.451, 0.618, 8.862], ["Au", 5.002, 3.512, 8.862], ["Au", 5.012, 8.007, 6.5], ["Au", 5.564, 10.9, 6.5], ["Au", 6.115, 0.29, 6.5], ["Au", 6.666, 3.184, 6.5], ["Au", 7.217, 6.078, 6.5], ["Au", 0.051, 8.971, 6.5], ["Au", 0.603, 11.865, 6.5], ["Au", 1.154, 1.255, 6.5], ["Au", 1.705, 4.148, 6.5], ["Au", 2.256, 7.042, 6.5], ["Au", 2.808, 9.936, 6.5], ["Au", 3.359, 12.83, 6.5], ["Au", 3.91, 2.219, 6.5], ["Au", 4.461, 5.113, 6.5], ["Mo", 5.212, 11.709, 25.019], ["Mo", 2.64, 10.808, 25.019], ["Mo", 0.068, 9.908, 25.019], ["Mo", 5.212, 9.008, 25.019], ["Mo", 2.64, 8.107, 25.019], ["Mo", 0.068, 7.207, 25.019], ["Mo", 5.212, 6.307, 25.019], ["Mo", 2.64, 5.407, 25.019], ["Mo", 0.068, 4.506, 25.019], ["Mo", 5.212, 3.606, 25.019], ["Mo", 2.64, 2.706, 25.019], ["Mo", 0.068, 1.805, 25.019], ["Mo", 5.212, 0.905, 25.019], ["Mo", 2.64, 0.005, 25.019], ["Mo", 0.068, 12.609, 25.019], ["Mo", 6.499, 10.808, 27.258], ["Mo", 3.926, 9.908, 27.258], ["Mo", 1.354, 9.008, 27.258], ["Mo", 6.499, 8.107, 27.258], ["Mo", 3.926, 7.207, 27.258], ["Mo", 1.354, 6.307, 27.258], ["Mo", 6.499, 5.407, 27.258], ["Mo", 3.926, 4.506, 27.258], ["Mo", 1.354, 3.606, 27.258], ["Mo", 6.499, 2.706, 27.258], ["Mo", 3.926, 1.805, 27.258], ["Mo", 1.354, 0.905, 27.258], ["Mo", 6.499, 0.005, 27.258], ["Mo", 3.926, 12.609, 27.258], ["Mo", 1.354, 11.709, 27.258], ["Au", 6.705, 3.22, 13.647], ["Au", 7.151, 6.099, 13.645], ["Au", 7.663, 8.989, 13.571], ["Au", 0.61, 11.913, 13.517], ["Au", 1.217, 1.309, 13.581], ["Au", 1.713, 4.177, 13.659], ["Au", 2.16, 7.061, 13.625], ["Au", 2.727, 9.955, 13.544], ["Au", 3.397, 12.89, 13.521], ["Au", 3.968, 2.265, 13.618], ["Au", 4.432, 5.137, 13.657], ["Au", 4.902, 8.025, 13.599], ["Au", 5.527, 10.93, 13.524], ["Au", 6.171, 0.352, 13.544], ["Au", 6.099, 4.811, 11.244], ["Au", 6.631, 7.677, 11.223], ["Au", 7.213, 10.586, 11.196], ["Au", 0.075, 0.013, 11.193], ["Au", 0.606, 2.905, 11.232], ["Au", 1.128, 5.763, 11.241], ["Au", 1.674, 8.641, 11.212], ["Au", 2.266, 11.563, 11.19], ["Au", 2.828, 0.985, 11.203], ["Au", 3.352, 3.858, 11.241], ["Au", 3.878, 6.718, 11.233], ["Au", 4.441, 9.611, 11.204], ["Au", 5.033, 12.541, 11.188], ["Au", 5.576, 1.948, 11.217], ["Mo", 1.361, 0.949, 18.352], ["Mo", 6.497, 0.044, 18.339], ["Mo", 3.925, 12.638, 18.339], ["Mo", 1.364, 11.724, 18.345], ["Mo", 6.519, 10.806, 18.335], ["Mo", 3.945, 9.89, 18.327], ["Mo", 1.359, 8.976, 18.334], ["Mo", 6.487, 8.07, 18.342], ["Mo", 3.901, 7.172, 18.348], ["Mo", 1.323, 6.279, 18.356], ["Mo", 6.472, 5.391, 18.369], ["Mo", 3.912, 4.505, 18.379], ["Mo", 1.356, 3.62, 18.382], ["Mo", 6.513, 2.734, 18.377], ["Mo", 3.941, 1.845, 18.367], ["Mo", 2.654, 0.01, 20.534], ["Mo", 0.079, 12.613, 20.523], ["Mo", 5.218, 11.711, 20.515], ["Mo", 2.639, 10.809, 20.516], ["Mo", 0.061, 9.907, 20.521], ["Mo", 5.204, 9.007, 20.526], ["Mo", 2.631, 8.107, 20.535], ["Mo", 0.059, 7.207, 20.547], ["Mo", 5.204, 6.308, 20.558], ["Mo", 2.634, 5.409, 20.566], ["Mo", 0.064, 4.509, 20.571], ["Mo", 5.213, 3.609, 20.572], ["Mo", 2.644, 2.708, 20.568], ["Mo", 0.076, 1.808, 20.557], ["Mo", 5.224, 0.908, 20.545], ["Mo", 3.926, 12.606, 22.775], ["Mo", 1.355, 11.708, 22.772], ["Mo", 6.502, 10.81, 22.771], ["Mo", 3.93, 9.911, 22.772], ["Mo", 1.358, 9.013, 22.776], ["Mo", 6.502, 8.114, 22.78], ["Mo", 3.929, 7.214, 22.783], ["Mo", 1.356, 6.313, 22.787], ["Mo", 6.499, 5.411, 22.79], ["Mo", 3.926, 4.509, 22.791], ["Mo", 1.352, 3.606, 22.791], ["Mo", 6.496, 2.703, 22.79], ["Mo", 3.924, 1.802, 22.788], ["Mo", 1.351, 0.9, 22.784], ["Mo", 6.496, 0.0, 22.779], ["Au", 6.683, 12.221, 15.886], ["Au", 3.814, 11.276, 15.883], ["Au", 0.952, 10.334, 15.926], ["Au", 5.849, 9.39, 15.97], ["Au", 3.085, 8.447, 15.998], ["Au", 0.376, 7.488, 16.016], ["Au", 5.418, 6.512, 16.03], ["Au", 2.753, 5.526, 16.042], ["Au", 0.084, 4.529, 16.052], ["Au", 5.121, 3.53, 16.053], ["Au", 2.426, 2.537, 16.042], ["Au", 7.42, 1.562, 16.018], ["Au", 4.651, 0.611, 15.983], ["Au", 1.83, 13.167, 15.934]]}, "run_times": ["r²SCAN relaxation of a bulk crystal, in our DFT code, 2 runs (1 atoms): 4 to 7 s each on 8 vCPUs (AMD EPYC).", "r²SCAN relaxation of the bulk crystals on their common plane lattice, in our DFT code (1 atoms): 61 s on 16 vCPUs (Intel Xeon).", "search for the stack's forms with the learned potentials PET-MAD-XS and PET-MAD, 2 runs (145 atoms): 533 to 553 s each on 16 vCPUs (Intel Xeon).", "r²SCAN relaxation of the stack, in our DFT code, 6 runs (143 to 146 atoms): 284 to 769 s each on 32 vCPUs (AMD EPYC, AMD EPYC 9755, Intel Xeon).", "r²SCAN single point of a strained bulk crystal, in our DFT code, 2 runs (1 atoms): 46 to 56 s each on 16 vCPUs (AMD EPYC, Intel Xeon).", "r²SCAN single point, in our DFT code, 2 runs (145 atoms): 1,136 to 1,182 s each on 32 vCPUs (AMD EPYC).", "r²SCAN relaxation of one of the parted halves, in our DFT code, 2 runs (70 to 75 atoms): 181 to 375 s each on 16 vCPUs (Intel Xeon).", "r²SCAN single point, in our DFT code, 2 runs (70 to 75 atoms): 551 to 1,492 s each on 16 vCPUs (AMD EPYC, Intel Xeon).", "PBEsol relaxation of a bulk crystal, in our DFT code, 2 runs (1 atoms): 6 s each on 8 vCPUs (AMD EPYC).", "PBEsol single point, in our DFT code, 2 runs (70 to 75 atoms): 502 to 516 s each on 16 vCPUs (AMD EPYC, Intel Xeon).", "RPBE relaxation of a bulk crystal, in our DFT code, 2 runs (1 atoms): 6 s each on 8 vCPUs (AMD EPYC).", "RPBE single point, in our DFT code, 2 runs (70 to 75 atoms): 337 to 534 s each on 16 vCPUs (AMD EPYC).", "PBEsol single point, in our DFT code (145 atoms): 1,058 s on 32 vCPUs (AMD EPYC 9755).", "RPBE single point, in our DFT code (145 atoms): 728 s on 32 vCPUs (Intel Xeon).", "r²SCAN transmission in our DFT code, 2 runs (276 atoms): 166 to 169 s each on one H100.", "PBEsol transmission in our DFT code (276 atoms): 137 s on one H100.", "LAK transmission in our DFT code (276 atoms): 234 s on one H100.", "PBEsol+SOC transmission in our DFT code (276 atoms): 997 s on one H100."]}